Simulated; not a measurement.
{"formula": "SnO2", "crystal": "SnO2", "space_group": "P4_2/mnm", "property": "how much a point defect lowers the lattice thermal conductivity", "of": {"defect": "Mo on Sn's site", "site": "2a (0, 0, 0)", "charge": 2, "unpaired_electrons": 0, "guest's_distance_from_that_site_in_r²SCAN_Å": 0.0, "masses_amu": {"Mo": 96.0, "Sn": 118.7}, "1e20_per_cm3_as_percent_of_the_atoms": 0.12}, "series": ["Defects on Sn's site in SnO2, at a charge of +2, as scatterers of heat", "Mo on Sn's site in SnO2, at each charge, as a scatterer of heat", "Mo on Sn's site in different crystals, at a charge of +2, as a scatterer of heat"], "method": {"programs": "VASP 6.6.1 for the forces, phono3py 4.13 for three-phonon scattering and the Boltzmann equation, FourPhonon 1.3 for four-phonon scattering, and our own scripts for the sum over the three lowest branches, isotope scattering (by Tamura's formula), relaxations, force constants and T-matrix", "steps": ["The defect's spin and starting structure were taken from a separate search of ours in VASP, among several structures. By that search's energies in r²SCAN, set against HSE06's band edges, this is its stable charge for Fermi levels from 0 to 1.45 eV above the valence-band top, in a gap of 2.85 eV.", "It was relaxed in r²SCAN in supercells of 72 and 192 sites, and from r²SCAN's structure in HSE06 and in PBEsol in 72, each at that method's own lattice constants, in a uniform background charge. Its distances and stretching constants are given for the large supercell in r²SCAN, and for the small one in the other two.", "In each of those, force constants were calculated for the guest and its first neighbours, and for any far-moved or spin-bearing atoms and their neighbours, by moves of ±0.02 Å, with symmetry used for equivalent atoms. In r²SCAN's small supercell that was done for the nearest 9 atoms, out to about the second neighbours, and every method takes the outer ones' part from there. HSE06 and PBEsol take the change from the small supercell to the large one from r²SCAN. Further out, to about 9 Å, the change in the force constants comes from the defect's strain and the pure crystal's third-order constants.", "Each phonon's rate of scattering is the T-matrix's, which holds to all orders for one defect in an endless crystal (after Mingo and others, 2010). It's averaged over the defect's orientations, multiplied by the concentration, and added to the phonon's other rates. A rate that is given for a frequency is a weighted mean over the phonons within about 12% of it, each scaled to it as the fourth power (or within about 20% and as the square, for the pure crystal's). So near a sharp resonance it can be far from the rate at that very frequency. Mass and bonds interfere, so their separate parts don't add up to the whole. A resonance here is a frequency at which one scattering channel's phase shift rises through an odd multiple of π/2, where that channel scatters as strongly as it can. It may be sharp or very broad, and is counted only if the shift goes on by at least 0.1π before it falls back. The shifts are found with the crystal's spectrum smoothed over about 0.2% of its highest frequency, so a resonance that needs a sharper feature of that spectrum, such as a flat band's edge, isn't counted. In 200 tests on coarser grids of frequencies and wavevectors, 96% gave the same result within 3%. In the others the lowest resonance moved by up to 60%, or was found on only one grid.", "The pure crystal was relaxed in each method, at 0 K and with no thermal expansion. HSE06's was relaxed in r²SCAN with the hybrid's change in the forces and stress added, as found in a supercell of 72 atoms.", "Its harmonic force constants come from moving each atom by ±0.02 Å, in r²SCAN in a supercell of 192 atoms. HSE06's and PBEsol's are those, plus the method's own difference from r²SCAN in 72 atoms. Each supercell has one k-point, away from Γ, and a cutoff of 420 eV. The dipoles' long-range part has VASP's Born charges in PBEsol, and the electronic permittivity in r²SCAN from our DFT code. It's multiplied by 1.06 in HSE06 and 0.89 in PBEsol, as fitted to their distant force constants.", "Its third- and fourth-order constants were fitted to the forces in small, randomly shaken supercells, in r²SCAN and in PBEsol. HSE06 has no fit of its own. It takes r²SCAN's, with the third order multiplied by 1.00, the ratio of the two methods' cubic forces in one shaken supercell.", "The conductivity is the lattice's alone, with three-phonon, four-phonon and natural isotope scattering, and is a mean over directions unless one is named. Relaxation times were summed over a mesh of 7,225 wavevectors, except in the three lowest branches, which our own script summed over 6,000 distinct ones that crowd towards Γ. There the three- and four-phonon rates are interpolated, with the three-phonon ones near Γ calculated on meshes two and four times as fine. For longer waves than were calculated, both are taken to fall as the square of the frequency. What the full solution of the Boltzmann equation adds to the relaxation times' result was taken from a mesh of 1,053 wavevectors, and the tunnelling between branches was added."], "known_error": "This method missed our pass mark against measurements at 300 K. For 11 impurities that give few free carriers, r²SCAN's added thermal resistivity is typically off by a factor of 1.6, either way, where the mark was 1.5. The worst three are off by 2.5 to 3, and the conductivity itself typically by 22%. Of 21 pairs of their samples that differ clearly, 15 are in the right order. A twelfth impurity gave no result. No oxide is in that check. It's much worse for dopants that give free carriers. For five in Si, 3C-SiC and GaN, the measured added resistivity is typically four times r²SCAN's, and can be far more, probably because the carriers' own scattering is left out. So these values aren't those of a crystal with that many free carriers. The change in the force constants is cut off beyond the nearest atoms, in every method alike. Against r²SCAN's own forces for a frozen sound wave, on ten dopants, that put the bonds' part of the scattering off by about 10% in the middle of the acoustic band, and by a typical factor of 1.5 (2.7 at worst) at the lowest frequencies tested, either way. Against published calculations of 12 defects, r²SCAN's added resistivity is within 40% for nine. For three shallow dopants it's about two to four times smaller than theirs, which we haven't explained."}, "results": {"r²SCAN": {"mean_conductivity_at_300_K_without_free_carriers_W_per_m_K": {"pure": 47.4, "1e17 per cm³": 47.4, "1e18 per cm³": 47.1, "1e19 per cm³": 45.1, "1e20 per cm³": 34.4, "1e21 per cm³": 16.1}, "defects_per_cm3_that_lower_it_by": {"a tenth": 2.4e+19, "half": 3.6e+20}, "with_1e20_defects_per_cm3": {"fall_at_300_K_percent": 28, "added_thermal_resistivity_at_300_K_m_K_per_kW": 8.0, "conductivity_at_300_K_with_part_of_the_scattering_W_per_m_K": {"the change of mass alone": 46.6, "the change of the bonds alone": 34.0}, "other_conductivities_W_per_m_K": {"across c, at 300 K": {"pure": 41.5, "with_defects": 30.5}, "along c, at 300 K": {"pure": 59.2, "with_defects": 42.1}, "at 200 K": {"pure": 80.8, "with_defects": 50.6}, "at 400 K": {"pure": 33.2, "with_defects": 26.0}, "at 600 K": {"pure": 20.8, "with_defects": 17.6}, "with boundaries that limit free paths to 20 nm, at 300 K": {"pure": 12.1, "with_defects": 9.95}, "with boundaries that limit free paths to 100 nm, at 300 K": {"pure": 23.9, "with_defects": 17.4}, "with boundaries that limit free paths to 1000 nm, at 300 K": {"pure": 37.8, "with_defects": 26.2}}, "below_which_half_of_the_heat_is_carried_by_relaxation_times_at_300_K": {"frequency_THz": {"pure": 3.1}, "free_path_nm": {"pure": 80}}, "mean_scattering_rates_of_phonons_at_300_K_per_ns": {"1.5 THz": {"by_the_defects": 1.6, "by_their_mass_alone": 0.031, "by_their_bonds_alone": 1.7, "in_the_pure_crystal": 15}, "2 THz": {"by_the_defects": 36, "by_their_mass_alone": 0.11, "by_their_bonds_alone": 54, "in_the_pure_crystal": 26}, "3 THz": {"by_the_defects": 59, "by_their_mass_alone": 0.92, "by_their_bonds_alone": 65, "in_the_pure_crystal": 52}, "4 THz": {"by_the_defects": 71, "by_their_mass_alone": 5.5, "by_their_bonds_alone": 73, "in_the_pure_crystal": 90}, "6 THz": {"by_the_defects": 69, "by_their_mass_alone": 7.4, "by_their_bonds_alone": 64, "in_the_pure_crystal": 170}, "8 THz": {"by_the_defects": 130, "by_their_mass_alone": 4.5, "by_their_bonds_alone": 120, "in_the_pure_crystal": 230}}}, "lowest_resonance": {"frequency_THz": 2.2}, "the_guest's_neighbours": [{"to": "4 O", "distance_Å": 1.92, "stretching_constant_eV_per_Å2": 7.9}, {"to": "2 O", "distance_Å": 1.95, "stretching_constant_eV_per_Å2": 5.5}], "Sn's_neighbours_in_the_pure_crystal": [{"to": "6 O", "distance_Å": 2.07, "stretching_constant_eV_per_Å2": 7.8}], "principal_stiffnesses_against_moving_that_atom_alone_eV_per_Å2": {"Mo": [23.5, 27.8, 38.4], "Sn in the pure crystal": [20.3, 25.1, 33.6]}}, "HSE06": {"mean_conductivity_at_300_K_without_free_carriers_W_per_m_K": {"pure": 47.9, "1e17 per cm³": 47.9, "1e18 per cm³": 47.6, "1e19 per cm³": 45.1, "1e20 per cm³": 33.1, "1e21 per cm³": 14.7}, "defects_per_cm3_that_lower_it_by": {"a tenth": 1.9e+19, "half": 2.9e+20}, "with_1e20_defects_per_cm3": {"fall_at_300_K_percent": 31, "added_thermal_resistivity_at_300_K_m_K_per_kW": 9.4, "conductivity_at_300_K_with_part_of_the_scattering_W_per_m_K": {"the change of mass alone": 47.1, "the change of the bonds alone": 32.8}, "other_conductivities_W_per_m_K": {"across c, at 300 K": {"pure": 41.7, "with_defects": 29.1}, "along c, at 300 K": {"pure": 60.4, "with_defects": 41.0}, "at 200 K": {"pure": 82.1, "with_defects": 48.0}, "at 400 K": {"pure": 33.6, "with_defects": 25.3}, "at 600 K": {"pure": 21.0, "with_defects": 17.3}, "with boundaries that limit free paths to 20 nm, at 300 K": {"pure": 12.4, "with_defects": 10.0}, "with boundaries that limit free paths to 100 nm, at 300 K": {"pure": 24.1, "with_defects": 17.1}, "with boundaries that limit free paths to 1000 nm, at 300 K": {"pure": 38.1, "with_defects": 25.2}}, "below_which_half_of_the_heat_is_carried_by_relaxation_times_at_300_K": {"frequency_THz": {"pure": 3.1}, "free_path_nm": {"pure": 83}}, "mean_scattering_rates_of_phonons_at_300_K_per_ns": {"1.5 THz": {"by_the_defects": 6.5, "by_their_mass_alone": 0.03, "by_their_bonds_alone": 12, "in_the_pure_crystal": 14}, "2 THz": {"by_the_defects": 27, "by_their_mass_alone": 0.11, "by_their_bonds_alone": 22, "in_the_pure_crystal": 25}, "3 THz": {"by_the_defects": 84, "by_their_mass_alone": 0.86, "by_their_bonds_alone": 93, "in_the_pure_crystal": 51}, "4 THz": {"by_the_defects": 76, "by_their_mass_alone": 5.5, "by_their_bonds_alone": 78, "in_the_pure_crystal": 90}, "6 THz": {"by_the_defects": 74, "by_their_mass_alone": 7.4, "by_their_bonds_alone": 67, "in_the_pure_crystal": 170}, "8 THz": {"by_the_defects": 120, "by_their_mass_alone": 4.1, "by_their_bonds_alone": 120, "in_the_pure_crystal": 220}}}, "lowest_resonance": {"frequency_THz": 1.7}, "the_guest's_neighbours": [{"to": "4 O", "distance_Å": 1.9, "stretching_constant_eV_per_Å2": 7.1}, {"to": "2 O", "distance_Å": 1.94, "stretching_constant_eV_per_Å2": 4.1}], "Sn's_neighbours_in_the_pure_crystal": [{"to": "6 O", "distance_Å": 2.06, "stretching_constant_eV_per_Å2": 7.6}], "principal_stiffnesses_against_moving_that_atom_alone_eV_per_Å2": {"Mo": [23.6, 27.0, 38.7], "Sn in the pure crystal": [20.4, 24.5, 33.9]}}, "PBEsol": {"mean_conductivity_at_300_K_without_free_carriers_W_per_m_K": {"pure": 38.6, "1e17 per cm³": 38.6, "1e18 per cm³": 38.4, "1e19 per cm³": 36.7, "1e20 per cm³": 27.7, "1e21 per cm³": 12.9}, "defects_per_cm3_that_lower_it_by": {"a tenth": 2.3e+19, "half": 3.4e+20}, "with_1e20_defects_per_cm3": {"fall_at_300_K_percent": 28, "added_thermal_resistivity_at_300_K_m_K_per_kW": 10, "conductivity_at_300_K_with_part_of_the_scattering_W_per_m_K": {"the change of mass alone": 38.0, "the change of the bonds alone": 27.5}, "other_conductivities_W_per_m_K": {"across c, at 300 K": {"pure": 33.7, "with_defects": 24.6}, "along c, at 300 K": {"pure": 48.3, "with_defects": 33.9}, "at 200 K": {"pure": 65.4, "with_defects": 40.4}, "at 400 K": {"pure": 27.1, "with_defects": 21.1}, "at 600 K": {"pure": 16.9, "with_defects": 14.3}, "with boundaries that limit free paths to 20 nm, at 300 K": {"pure": 10.9, "with_defects": 8.85}, "with boundaries that limit free paths to 100 nm, at 300 K": {"pure": 20.7, "with_defects": 14.9}, "with boundaries that limit free paths to 1000 nm, at 300 K": {"pure": 31.4, "with_defects": 21.6}}, "below_which_half_of_the_heat_is_carried_by_relaxation_times_at_300_K": {"frequency_THz": {"pure": 3.0}, "free_path_nm": {"pure": 68}}, "mean_scattering_rates_of_phonons_at_300_K_per_ns": {"1.5 THz": {"by_the_defects": 2.6, "by_their_mass_alone": 0.037, "by_their_bonds_alone": 3.0, "in_the_pure_crystal": 19}, "2 THz": {"by_the_defects": 80, "by_their_mass_alone": 0.14, "by_their_bonds_alone": 76, "in_the_pure_crystal": 33}, "3 THz": {"by_the_defects": 69, "by_their_mass_alone": 1.6, "by_their_bonds_alone": 74, "in_the_pure_crystal": 65}, "4 THz": {"by_the_defects": 65, "by_their_mass_alone": 4.6, "by_their_bonds_alone": 67, "in_the_pure_crystal": 110}, "6 THz": {"by_the_defects": 82, "by_their_mass_alone": 3.9, "by_their_bonds_alone": 78, "in_the_pure_crystal": 170}, "8 THz": {"by_the_defects": 160, "by_their_mass_alone": 6.0, "by_their_bonds_alone": 160, "in_the_pure_crystal": 310}}}, "lowest_resonance": {"frequency_THz": 1.9}, "the_guest's_neighbours": [{"to": "4 O", "distance_Å": 1.92, "stretching_constant_eV_per_Å2": 7.5}, {"to": "2 O", "distance_Å": 1.96, "stretching_constant_eV_per_Å2": 4.7}], "Sn's_neighbours_in_the_pure_crystal": [{"to": "6 O", "distance_Å": 2.07, "stretching_constant_eV_per_Å2": 7.3}], "principal_stiffnesses_against_moving_that_atom_alone_eV_per_Å2": {"Mo": [22.7, 26.1, 36.8], "Sn in the pure crystal": [18.6, 22.7, 31.2]}}}, "agreement": "At 300 K, 1e20 of these defects per cm³ lower the mean conductivity by 28% in r²SCAN, 31% in HSE06 and 28% in PBEsol. So the methods roughly agree on the added resistivity, whose largest value is 1.27 times the smallest. Beside that of the Sn that it replaces, the guest's mean stiffness is 14% higher in r²SCAN, 13% higher in HSE06 and 18% higher in PBEsol. In every method the change of the bonds alone scatters more than that of mass. The lowest resonance is at 2.2 THz in r²SCAN, 1.7 THz in HSE06 and 1.9 THz in PBEsol.", "structure": {"host": {"cell_in_Å": {"r²SCAN": {"a": 4.765, "c": 3.207}, "HSE06": {"a": 4.756, "c": 3.194}, "PBEsol": {"a": 4.772, "c": 3.216}}, "sites_in_r²SCAN": [["Sn", "2a", 0.0, 0.0, 0.0], ["O", "4f", 0.3058, 0.3058, 0.0]], "starting_structure": "a measured one from the Crystallography Open Database"}, "the_guest's_place_in_r²SCAN_as_fractions_of_the_cell": [0.0, 0.0, 0.0], "nearby_atoms_in_r²SCAN_in_Å_from_the_guest_with_x_along_a_and_y_in_the_plane_of_a_and_b": [["Mo", 0.0, 0.0, 0.0], ["O", 0.89, -0.89, 1.45], ["O", -0.89, 0.89, 1.45], ["O", 0.89, -0.89, -1.45], ["O", -0.89, 0.89, -1.45], ["O", 1.38, 1.38, 0.0], ["O", -1.38, -1.38, 0.0], ["Sn", 0.0, 0.0, 3.24], ["Sn", 0.0, 0.0, -3.24]]}, "notes": {"on all the methods": ["These values are for this defect alone, spread at random, with no clusters or precipitates. The higher concentrations may be far more than the crystal can dissolve.", "A charged defect comes with free carriers or with other defects that balance its charge, and their own scattering is left out, as is any heat that carriers conduct. For a shallow dopant, the free carriers can scatter more than the dopant does.", "The charge's pull on the ions is included only within the supercell. In 16 tests in r²SCAN, carrying it on to 11 Å by Coulomb's law typically raised the added resistivity by about 10% (from −4 to +21%), so it's probably a little low here, unless other charges screen that pull. The rates at the lowest frequencies typically rose by half, and at most nearly threefold, while some others fell. In 56 more tests it moved the lowest resonance by over 10% in about a tenth, and at most by a factor of two.", "Spin–orbit coupling is left out.", "In r²SCAN, the added resistivity at 1e20 per cm³ changes by 2% without the finest mesh of wavevectors, by relaxation times, and by 37% if the second neighbours' own force constants come from the strain alone. So the change in the bonds reaches far, and some of it probably lies beyond the atoms that were moved.", "The pure crystal's own force constants and scattering rates were calculated once beforehand, in 563 core-hours, which the runs below leave out.", "VASP prints its BRMIX warning once in a charged cell's first, rough run, since that starts from neutral atoms' density. That one is harmless."]}, "run_times": ["r²SCAN relaxation in VASP (72 atoms): 493 s on 16 vCPUs (Intel Xeon).", "r²SCAN force constants in VASP (72 atoms): 2,463 s on 16 vCPUs (AMD EPYC).", "the change in the force constants, and the supercell's stability, 4 runs: 1 to 2 s each on 4 vCPUs (AMD EPYC, Intel Xeon).", "r²SCAN relaxation in VASP, 2 runs (192 atoms): 1,961 to 2,518 s each on 32 vCPUs (AMD EPYC).", "r²SCAN force constants in VASP, 3 runs (192 atoms): 2,657 to 4,270 s each on 32 vCPUs (Intel Xeon).", "the T-matrix, and the Boltzmann equation in phono3py, 3 runs: 232 to 365 s each on 16 vCPUs (AMD EPYC, Intel Xeon).", "the scattering's phase shifts, for any resonances, 3 runs: 71 to 93 s each on 16 vCPUs (AMD EPYC).", "HSE06 relaxation in VASP (72 atoms): 922 s on 32 vCPUs (Intel Xeon).", "HSE06 force constants in VASP, 3 runs (72 atoms): 1,231 to 1,710 s each on 32 vCPUs (AMD EPYC, Intel Xeon).", "PBEsol relaxation in VASP (72 atoms): 228 s on 16 vCPUs (AMD EPYC).", "PBEsol force constants in VASP (72 atoms): 618 s on 16 vCPUs (AMD EPYC)."]}